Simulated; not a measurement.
{"property": "migration barrier of a dopant or an impurity", "host": "SiC", "host_structure": "3C", "guest": "Be", "defect": "interstitial Be", "charge": 2, "unpaired_electrons": 0, "choice_of_charge": "Only this charge was tried. It needn't be the stable one at a given Fermi level.", "definition": "The highest point of the lowest path that was found on which the guest can travel without end in at least one direction, counted from the defect's lowest form (a form is a relaxed local minimum), at a fixed charge and spin. As for diffusion in equilibrium, the path needn't pass through that form, though a guest that starts there has to get out of it first. The guest may take a host atom's site while that atom stays beside it (within 3.3 Å for the lowest form, unless the path has a lower one, and about 4.7 Å on the way, or 0.3 Å more in the larger cell). It leaves out the energy to form the defect, and any trapping at others.", "method": "Plane-wave PAW DFT in our DFT code, on the host's r²SCAN lattice, with the supercell fixed and all atoms free. Forms were relaxed from many starts and joined by climbing-image elastic bands, in r²SCAN at 420 eV, in 128 sites with one mean-value k-point. The search then went on from its low forms and hops in 250 sites with one mean-value k-point. In all it took 34 relaxations and 14 bands in r²SCAN. r²SCAN's barrier is from single points on the deciding structures, at 520 eV with 2×2×2 k-points. HSE06's adds to each of those the change from r²SCAN to HSE06 in the 128-site cell, where both relaxed the forms and the bands. HSE06 had no search of its own. The barrier has no spin polarisation. Single points at 420 eV, with the searches' k-points, then tested the lowest form and the highest saddle against r²SCAN's triplet and, if that lay under 2.5 eV above, against a start with opposite spins. Warnings about magnetism can come from those. A charged cell has a uniform background, and no correction, which would nearly cancel in a barrier. There is no zero-point, thermal, spin–orbit or added dispersion term.", "known_errors": "Against measured barriers of interstitials, r²SCAN missed 13 in covalent semiconductors, mostly silicon, by 0.11 eV on average (at worst 0.75 too low); 5 of H, Li and He in TiO₂, SnO₂ and In₂O₃ by 0.42 eV on average (at worst 1.15 too low); and 10 loosely measured ones, most in nitrides, by 0.43 eV on average (at worst 1.15 too low). HSE06 did about as well. None was of a halogen or in HfO₂, ZrO₂ or Al₂O₃, and a measured barrier can include trapping or be along a harder direction. The search can miss a lower form or path. A second one, with other random starts and twice the effort, moved 3 of 97 barriers by over 0.1 eV. VASP, on the same structures, came within 0.02 eV of 18 r²SCAN barriers of closed-shell defects in hosts with a gap, on average, and 0.11 at worst.", "migration_barrier_eV": {"r2SCAN": 2.61, "HSE06": 2.63}, "r2SCAN_barrier_is_for_travel": "in all three dimensions", "directions": {"about": "These are r²SCAN's as relaxed, and those by extent count from form A. Directions and planes are in the conventional cell, and stand for their equivalents, which together may span more dimensions than one path does. All but the lowest had a lighter search, and so are upper bounds.", "r2SCAN_barriers_by_extent_of_travel_eV": {"in all three dimensions": 2.61}}, "path": {"about": "Structures and energies here are r²SCAN's as relaxed, before the final single points, and energies count from form A. A letter stands for all of a form's copies by symmetry, and a hop may be taken either way. Up to five of the lowest forms are listed, with those on the path. Other atoms than those named may lie well off their sites.", "forms": {"A": {"r2SCAN_energy_eV": 0.0, "is": "Be between the sites. Nearest to the guest are 4 C at 1.83 Å."}, "B": {"r2SCAN_energy_eV": 2.6, "is": "Be between the sites. Nearest to the guest are 4 Si at 2.06 to 2.07 Å and 6 C at 2.12 to 2.14 Å."}}, "hops": [{"hop": 1, "between": ["A", "B"], "largest_moves": "Be by 1.9 Å", "r2SCAN_energies_along_it_eV": [0.0, 0.9, 2.14, 2.61, 2.6], "is_the_highest": true}], "a_sequence_of_hops_that_repeats": [1, 1], "at_the_highest_saddle": "Nearest to the guest are 3 C at 2.01 Å, 4 Si at 2.03 to 2.18 Å and 3 C at 2.26 to 2.27 Å."}, "r2SCAN_as_relaxed_by_sites_in_the_supercell_eV": {"128": 2.63, "250": 2.61, "128, for the larger cell's form and saddle": 2.63}, "structures": {"about": "The cells are the host's r²SCAN ones. The atoms are those within 4.5 Å of the guest, in Å from it, as r²SCAN relaxed them. The saddle needn't lie beside the lowest form.", "space_group": "F-43m (216)", "conventional_cell_ang": [[4.356, 0.0, 0.0], [0.0, 4.356, 0.0], [0.0, 0.0, 4.356]], "supercell_ang": [[0.0, 10.891, 10.891], [10.891, 0.0, 10.891], [10.891, 10.891, 0.0]], "lowest_form": ["Be 0.00 0.00 0.00", "C -1.05 1.06 1.06", "C -1.05 -1.06 -1.06", "C 1.06 1.06 -1.06", "C 1.06 -1.06 1.06", "Si -2.29 0.00 0.00", "Si 0.00 0.00 -2.29", "Si 0.00 2.29 0.00", "Si 0.00 -2.29 0.00", "Si 0.00 0.00 2.29", "Si 2.29 0.00 0.00", "C -3.28 1.10 -1.10", "C -3.28 -1.10 1.10", "C -1.10 1.10 -3.28", "C -1.10 3.28 -1.10", "C 1.10 3.28 1.10", "C 1.10 -1.10 -3.28", "C -1.10 -3.28 1.10", "C -1.10 -1.10 3.28", "C 1.10 -3.28 -1.10", "C 1.10 1.10 3.28", "C 3.28 1.10 1.10", "C 3.28 -1.10 -1.10", "Si -2.18 2.18 2.18", "Si -2.18 -2.18 -2.18", "Si 2.19 2.19 -2.19", "Si 2.19 -2.19 2.19", "Si -2.19 2.19 -2.19", "Si -2.19 -2.19 2.19", "Si 2.19 -2.19 -2.19", "Si 2.19 2.19 2.19"], "highest_saddle": ["Be 0.00 0.00 0.00", "C -2.00 0.11 0.11", "C 0.11 -2.00 0.11", "C 0.11 0.11 -2.00", "Si -1.08 -1.08 1.34", "Si 1.34 -1.08 -1.08", "Si -1.08 1.34 -1.08", "Si 1.26 1.26 1.26", "C 0.10 0.10 2.26", "C 0.10 2.26 0.10", "C 2.26 0.10 0.10", "Si -3.15 -0.99 -0.99", "Si -0.99 -3.15 -0.99", "Si -0.99 -0.99 -3.16", "C -2.07 -2.07 -2.07", "Si -3.15 1.22 1.21", "Si 1.22 -3.15 1.21", "Si 1.22 1.22 -3.15", "Si -0.99 1.21 3.39", "Si 1.21 -0.99 3.39", "Si -0.99 3.39 1.21", "Si 3.39 -0.99 1.21", "Si 1.21 3.39 -0.99", "Si 3.39 1.21 -0.99", "C -2.12 -2.12 2.35", "C 2.35 -2.12 -2.12", "C -2.12 2.35 -2.13", "C -2.07 2.30 2.29", "C 2.30 -2.07 2.29", "C 2.30 2.30 -2.07", "C 2.31 2.31 2.31"]}, "warnings_in_any_run_including_those_set_aside": {"cutoff_below_recommended": "The cutoff of 420 eV is below the recommended 500 eV.", "neb_end_point": "The last end point is at least 2.551 eV higher than another geometry on the same side of the energy maximum, so the barrier from this end point is underestimated.", "barrier_in_doubt": "The path is highest at an end point, so it has no barrier, to the accuracy of force_tolerance.", "lost_moment": "An atom or the cell lost its initial magnetic moment."}, "run_times": ["a first look at one charge, with several r²SCAN relaxations side by side, in our DFT code (129 atoms): 85 s on 16 vCPUs (AMD EPYC).", "a stretch of the search, which is many r²SCAN relaxations and elastic bands, in our DFT code, 2 runs (129 to 251 atoms): 902 to 1,032 s each on 16 vCPUs (AMD EPYC).", "r²SCAN single point, in our DFT code, 2 runs (129 atoms): 17 to 18 s each on 16 vCPUs (AMD EPYC).", "r²SCAN single point, at the higher cutoff and on the finer mesh, in our DFT code, 2 runs (251 atoms): 81 to 113 s each on 16 vCPUs (AMD EPYC).", "relaxations in r²SCAN and then in HSE06, in our DFT code (129 atoms): 80 s on 16 vCPUs (AMD EPYC).", "elastic bands in r²SCAN and then in HSE06, with their ends' relaxations, in our DFT code (129 atoms): 287 s on 16 vCPUs (AMD EPYC).", "HSE06 single point, in our DFT code (129 atoms): 57 s on 16 vCPUs (AMD EPYC).", "r²SCAN single points that test a closed shell against spin-polarised states, in our DFT code (251 atoms): 255 s on 16 vCPUs (AMD EPYC).", "r²SCAN and HSE06 single points that test a closed shell against spin-polarised states, in our DFT code, 2 runs (129 atoms): 328 to 375 s each on 16 vCPUs (AMD EPYC)."]}